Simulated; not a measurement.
{"formula": "K5ScO4", "space_group": "Pmmn", "property": "refractive index and optical absorption", "method": {"name": "r²SCAN by independent particles, moved to HSE06's gap, without excitons, local fields, phonons or spin–orbit coupling", "program": "dft", "known_error": "In our tests on 54 crystals with direct gaps over 1.2 eV, it missed the refractive index measured below the gap by 3% on average, while Abbe numbers were about a quarter too high, and absorption near the edge was often only half the measured."}, "notes": ["The onsets share the error of HSE06's gap. In our tests on 150 semiconductors to which it gave 1 to 4 eV, HSE06 missed the measured gap by 0.3 eV on average, and was up to about 1 eV too narrow in ionic ones.", "The remaining notes are on the crystal's structure and ground state.", "The gap in r²SCAN is typically 20 to 30% too narrow, by our tests."], "structure": {"origin_choice": 2, "cell": {"a": 8.004, "b": 8.34, "c": 6.2}, "sites": [["K", "2a", 0.25, 0.25, 0.1679], ["K", "8g", 0.0147, 0.5604, 0.2605], ["Sc", "2b", 0.25, 0.75, 0.7857], ["O", "4e", 0.25, 0.546, 0.9602], ["O", "4f", 0.5372, 0.25, 0.3856]], "relaxed_in": "r²SCAN", "starting_structure": "a calculated one from the Alexandria database"}, "values": {"refractive_index_at_long_wavelengths": 1.65, "electronic_permittivity": 2.71, "refractive_index_at_589_nm": 1.68, "refractive_index_at_589_nm_by_polarisation": {"along a": 1.68, "along b": 1.69, "along c": 1.66}, "birefringence_at_long_wavelengths": 0.027, "birefringence_at_589_nm": 0.03, "abbe_number": 29, "onset_of_direct_absorption_at_1_per_μm_eV": 4.53, "onset_above_band_gap_eV": 0.91, "onset_of_direct_absorption_at_10_per_μm_eV": 4.96, "direct_absorption_at_589_nm_per_μm": 0, "efficiency_of_an_ideal_solar_cell_0.5_μm_thick_by_direct_absorption_percent": 0.0}, "ground_state": {"method": "r²SCAN", "program": "dft", "energy_above_hull_meV_per_atom": 14, "magnetic_order": "none"}, "notes_on_the_results": {"notes": ["Every transition is moved up by 0.95 eV, which makes the least direct gap 3.62 eV, as in HSE06. That is also its band gap.", "The transition across r²SCAN's least direct gap, at Γ, is forbidden or nearly so: its Kane energy 2|p|²/m is under 0.01 eV. The first transition at that point whose mean Kane energy is 1 eV or more lies 0.93 eV higher.", "Direct absorption that is under 1 per μm, but can still matter in a thick piece, begins at the least direct gap of 3.62 eV.", "The polarisations' onsets lie close together: their spread, from where one reaches 1 per μm to where all do, is 0.02 eV.", "Up to 11 eV, the mean ε₂, smoothed by 0.1 eV, has peaks of 3.0 at 6.9 eV, 2.7 at 7.8 eV and 2.4 at 9.1 eV.", "The remaining notes are on the crystal's structure and ground state.", "The crystal lies 14 meV per atom above another structure of this formula, one built by analogy with a form of K₅FeO₄, in space group Pbca."]}, "run_times": {"this_property": ["HSE06 single point with band energies (20 atoms, 36 k-points, bands at 6 k-points): 34 s on 16 vCPUs (Intel Xeon).", "r²SCAN single point with independent-particle optics (20 atoms, 48 k-points, 24-point k-mesh for the optics, 169 bands, k·p interpolation between the k-points): 1.9 min on 4 vCPUs (Intel Xeon).", "r²SCAN single point with independent-particle optics (20 atoms, 48 k-points, 1 k-point for the optics, 47 empty bands): 35 s on 4 vCPUs (Intel Xeon).", "Together these used 19 vCPU-minutes."]}}